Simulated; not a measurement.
{"formula": "La2CoSn2", "space_group": "C2/m", "property": "magnetic ground state among collinear orders", "method": {"name": "r²SCAN", "program": "dft", "known_error": "On metals of V to Ni other than oxides and halides in our tests, it told rightly whether a magnet has a net moment or is an antiferromagnet in 82 of 96, made strong magnets' net moments 14% too large on average, and gave moments to 13 of 22 that have no magnetic order. Its competing phases and elements may have used any of our builds. Put on one zero, their energies agreed within 0.13 meV per atom in nine of ten, but about one magnetic run in fifty ended in another state."}, "notes": ["The moments are spins alone, and a site's is that within a sphere whose radius is about 0.4 of its atom's shortest bond.", "A label such as La1 counts that element's sites, in the structure's order.", "The values with spin–orbit coupling rest on a further run, with no atom moved and the spins started along c. All the others leave it out.", "r²SCAN puts the magnetic metals Cr, Fe and Co too low in energy beside many of their compounds, so one that has been made can seem unstable, most of all where that element is among its competing phases.", "Plain r²SCAN's moments in the antiferromagnetic metals that we tested were about right where the measured ones are large, but 1 to 2 μB too high where those are about 2 μB or less. Plain r²SCAN also gives moments, small or large, to many metals that have no magnetic order."], "caution": "Some of these results are doubtful; see the notes after them.", "structure": {"cell": {"a": 11.62, "b": 4.672, "c": 11.804, "beta": 120.94}, "sites": [["La", "4i", 0.0843, 0, 0.3898], ["La", "4i", 0.3198, 0, 0.8418], ["Co", "4i", 0.4129, 0, 0.1759], ["Sn", "4i", 0.0849, 0, 0.9336], ["Sn", "4i", 0.3697, 0, 0.3761]], "relaxed_in": "r²SCAN", "starting_structure": "a guess, made by putting other elements into a known structure and scaling its cell"}, "values": {"magnetic_order": "antiferromagnetic", "kind_of_order_is_decided_in_this_method": true, "net_moment_μB_per_formula_unit": 0.0, "site_moments_μB": {"La1": [0.14, -0.14], "La2": [0.12, -0.12], "Co": [1.73, -1.73]}, "with_spin_orbit": {"sizes_of_spin_moments_μB": {"Co": 1.73}}, "without_it_on_the_same_k_points": {"sizes_of_spin_moments_μB": {"Co": 1.73}}, "list_of_orders": [{"order": "the ground state's order (spins opposed in none of the Co–Co pairs at 4.45 Å, none at 5.52 Å and all at 6.89 Å)", "energy_meV_per_magnetic_atom": -9.6}, {"order": "parallel spins", "energy_meV_per_magnetic_atom": 0}, {"order": "spins opposed in all of the Co–Co pairs at 4.45 Å, none at 5.52 Å and all at 6.89 Å", "energy_meV_per_magnetic_atom": 1.5}, {"order": "spins opposed in all of the Co–Co pairs at 4.45 Å, all at 5.52 Å and none at 6.89 Å", "energy_meV_per_magnetic_atom": 2.7}]}, "ground_state": {"method": "r²SCAN", "program": "dft", "energy_above_hull_meV_per_atom": 123}, "notes_on_the_results": {"notes": ["By their coarse meshes of k-points, the list's energies can be several meV off.", "The crystal's relaxation moved far from the starting structure.", "Spins are parallel out to 6.26 Å, and opposed in all of the Co–Co pairs at 6.84 Å and in none at 7.20 Å. The spins form (001) layers 3.6 to 6.6 Å apart, two up and two down.", "This is the lowest state found from 13 collinear starts. The list's distances and energies, per Co, are from rougher runs with fewer k-points, on the structure relaxed from parallel spins. With the two compared states relaxed and with the full k-points, this state lies 12.5 meV per Co below parallel spins. The list leaves out further states, from +3.8 up."]}}